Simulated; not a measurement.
{"formula": "Sr4Al6CrO16", "space_group": "I-4m2", "property": "band gap", "method": {"name": "HSE06, without phonons or spin–orbit coupling, but for the values that name the coupling", "program": "dft", "known_error": "We have no test on chromates, and in our tests on 35 oxides of other early transition metals with wide gaps, HSE06 lay 1.0 eV above the measured edge of absorption on average."}, "notes": ["The chromate ion also absorbs light below this gap, by an excitation within the ion, so the gap is no edge of absorption."], "structure": {"cell": {"a": 9.402, "c": 9.552}, "sites": [["Sr", "8g", 0.2435, 0.2435, 0], ["Al", "2a", 0, 0, 0], ["Al", "2b", 0, 0, 0.5], ["Al", "8i", 0.2485, 0, 0.2532], ["Cr", "2c", 0, 0.5, 0.25], ["O", "8h", 0.3388, 0.8388, 0.25], ["O", "8i", 0.1553, 0, 0.0966], ["O", "8i", 0.1635, 0, 0.4145], ["O", "8i", 0.3572, 0, 0.8507]], "relaxed_in": "r²SCAN", "starting_structure": "a calculated one from the Materials Project"}, "values": {"band_gap_eV": 4.07, "gap_type": "direct", "valence_top_at": "Γ", "conduction_bottom_at": "Γ", "least_direct_gap_eV": 4.07, "band_gap_with_spin_orbit_eV": 4.07}, "ground_state": {"method": "r²SCAN", "program": "dft", "energy_above_hull_meV_per_atom": 8, "band_gap_eV": 2.81, "magnetic_order": "none"}, "notes_on_the_results": {"notes": ["Spin–orbit coupling doesn't change the gap in r²SCAN on this structure, and so is taken not to change HSE06's.", "The remaining notes are on the crystal's structure and ground state.", "The crystal lies 8 meV per atom above another structure of this formula, in space group Pna2_1."]}, "run_times": {"this_property": ["HSE06 single point with band energies (27 atoms, 3×3×3 k-mesh, bands at 4 k-points): 71 s on 16 vCPUs (AMD EPYC).", "r²SCAN+SOC single point with band energies (27 atoms, 3×3×3 k-mesh, with a search for the band edges over many further k-points): 69 s on 16 vCPUs (AMD EPYC).", "Together these used 37 vCPU-minutes.", "Of these, the runs added for a study of the band edges with spin–orbit coupling (methods run: r²SCAN+SOC) used 18 vCPU-minutes.", "A calculation may also rest on runs that weren't added for it."]}}